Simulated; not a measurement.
{"formula": "Ba2CePaO6", "space_group": "Fm-3m", "property": "relaxed structure and formation energy", "method": {"name": "r²SCAN", "program": "dft", "known_error": "On compounds of Pa to Cm in our tests, with or without rVV10, it missed over 50 measured formation enthalpies by 0.07 to 0.08 eV per atom and 147 volumes by 2.2% on average. Its competing phases and elements may have used any of our builds. Put on one zero, their energies agreed within 0.13 meV per atom in nine of ten, but about one magnetic run in fifty ended in another state."}, "notes": ["A learned potential took the relaxation's first steps, and DFT finished it. No distortion of lower symmetry was looked for, except any that an order of spins or orbitals brings, so the crystal may be unstable against one.", "The values with spin–orbit coupling rest on a further run, with no atom moved and the spins started along c. All the others leave it out. With Pa to Cm we haven't tested the coupling's effect on the formation energy against measurement, and it can differ much between functionals and between programs.", "The hull is built from a list of measured and predicted phases of these elements, in the same method. Most of those were relaxed by a learned potential and then loosely by DFT, which in a few left the potential's cell as it was.", "In our tests the cohesive energies of Th to Cm missed by up to 1 eV per atom.", "The formation energy is relative to bcc Ba, fcc Ce, tetragonal Pa and O₂ molecules.", "Few compounds of Pa have been made, so a missing competing phase is likelier than usual.", "The relaxed crystal is itself among the listed phases, one from the Materials Project.", "r²SCAN leaves the 4f electron of trivalent Ce at the Fermi level, which can make an insulator a metal. A partly filled 4f shell has several states in r²SCAN, and a calculation can end in one that is up to 0.1 eV per atom above the lowest.", "Protactinium has no stable isotope, so this crystal is radioactive.", "Beside the open 4f shell of trivalent Ce, Eu or Yb, the gap in r²SCAN usually opens at the 4f levels, and was 4 to 8 times too narrow in our tests on five oxides.", "r²SCAN can choose the wrong magnetic order, or give one to a crystal that really has none.", "The moment on Ce is the spin alone, without the orbital moment, which opposes the spin and is usually larger."], "caution": "Some of these results are doubtful; see the notes after them.", "structure": {"cell": {"a": 8.985}, "sites": [["Ba", "8c", 0.25, 0.25, 0.25], ["Ce", "4a", 0, 0, 0], ["Pa", "4b", 0.5, 0.5, 0.5], ["O", "24e", 0.2588, 0, 0]], "relaxed_in": "r²SCAN", "before_relaxation": {"source": "a calculated one from the Materials Project", "space_group": "Fm-3m", "cell": {"a": 9.043}, "sites": [["Ba", "8c", 0.25, 0.25, 0.25], ["Ce", "4a", 0, 0, 0], ["Pa", "4b", 0.5, 0.5, 0.5], ["O", "24e", 0.2563, 0, 0]]}}, "values": {"formation_energy_eV_per_atom": -3.506, "energy_above_hull_meV_per_atom": 70, "cohesive_energy_eV_per_atom": 6.65, "band_gap_eV": 0.14, "gap_is_direct": false, "least_direct_gap_eV": 0.16, "density_g_per_cm3": 6.79, "volume_Å3_per_atom": 18.14, "magnetic_order": "ferromagnetic", "kind_of_order_is_decided_in_this_method": false, "net_moment_μB_per_formula_unit": 1.0, "formation_energy_with_spin_orbit_eV_per_atom": -3.518, "band_gap_with_spin_orbit_eV": 0.12, "dimensions_of_bonding": 3, "is_polar": false, "nearest_neighbours_Å": {"Pa–O": 2.17, "Ce–O": 2.33, "Ba–O": 3.18}, "neighbours": {"Ba": "12 O at 3.18 Å [BaO₁₂ cuboctahedron]", "Ce": "6 O at 2.33 Å [CeO₆ octahedron]", "Pa": "6 O at 2.17 Å [PaO₆ octahedron]", "O": "1 Pa at 2.17 Å, 1 Ce at 2.33 Å and 4 Ba at 3.18 Å"}, "shortest_distances_of_other_pairs_Å": {"Ba–Ce": 3.89, "Ba–Pa": 3.89}, "lowest_mixture_of_other_formulas": [{"formula": "Ba4Pa2O9", "space_group": "P2_1/c", "share_of_atoms": 0.6, "formation_energy_eV_per_atom": -3.489, "structure_is_by_analogy": true}, {"formula": "Ce6PaO12", "space_group": "R-3", "share_of_atoms": 0.19, "formation_energy_eV_per_atom": -3.814, "structure_is_from": "Alexandria"}, {"formula": "BaCe2O4", "space_group": "Pnma", "share_of_atoms": 0.14, "formation_energy_eV_per_atom": -3.434, "structure_is_from": "the Materials Project"}, {"formula": "Ba2PaO4", "space_group": "Pbam", "share_of_atoms": 0.07, "formation_energy_eV_per_atom": -3.335, "structure_is_from": "Alexandria"}], "energy_above_that_mixture_meV_per_atom": 26}, "notes_on_the_results": {"notes": ["The lowest orders that were compared lie within 1 meV per magnetic atom of each other, so in this method the crystal would order only below about 10 K, if at all, unless other pairs of spins couple more strongly.", "Through its 12 O, Ba shares faces with 6 Ba, 4 Ce and 4 Pa, and corners with 12 Ba. Through its 6 O, Ce shares faces with 8 Ba, and corners with 6 Pa. Through its 6 O, Pa shares faces with 8 Ba, and corners with 6 Ce.", "The crystal lies 70 meV per atom above another structure of this formula, one built by analogy with a form of Ba₂LaTaO₆, in space group P2_1/c. That structure has a formation energy of −3.576 eV per atom and 17.6 Å³ per atom, and is listed with 20 atoms in its primitive cell. On its own mesh of k-points, that structure's gap is 0.3 eV in r²SCAN (a full calculation may find another magnetic order, and a gap that differs by about 1 eV).", "The magnetic order is undecided, since the lowest states are too close to rank with confidence.", "The band gap is indirect, from W to L. Both edges of the gap belong to the majority spin. The least direct gap within one spin lies at L.", "Spin–orbit coupling changes the gap by at most a third, and on average narrows the direct gaps by under a third of the least one, so the bands are taken not to be inverted by it."]}, "run_times": {"relaxation_and_ground_state": ["r²SCAN single point, 7 runs: from 6 s (10 atoms, 5×5×5 k-mesh, light settings) to 23 s (20 atoms, 64 k-points, spin-polarised, light settings) on 4 vCPUs (AMD EPYC), summing to 97 s.", "r²SCAN single point (20 atoms, 108 k-points, spin-polarised): 11 s on 16 vCPUs (AMD EPYC).", "r²SCAN relaxation (10 atoms, 6×6×6 k-mesh, spin-polarised, 5 steps): 10 s on 16 vCPUs (AMD EPYC).", "r²SCAN single point with band energies (10 atoms, 6×6×6 k-mesh, bands at 48 k-points, spin-polarised): 10 s on 16 vCPUs (AMD EPYC).", "r²SCAN single point with band energies, 2 runs (10 atoms, spin-polarised): 10 s (4×4×4 k-mesh, bands at 15 k-points) and 21 s (6×6×6 k-mesh, bands at 32 k-points) on 4 vCPUs (AMD EPYC).", "r²SCAN+SOC single point with band energies, 2 runs (10 atoms, 4×4×4 k-mesh): 12 s (with a search for the band edges over many further k-points) and 15 s (bands at 15 k-points) on 16 vCPUs (AMD EPYC).", "Together these used 24 vCPU-minutes."]}}